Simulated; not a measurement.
{"formula": "MgCdSe2", "space_group": "Pc", "property": "band gap", "method": {"name": "HSE06, without phonons or spin–orbit coupling, but for the values that name the coupling", "program": "dft", "known_error": "In our tests on 150 semiconductors to which it gave 1 to 4 eV, HSE06 missed the measured gap by 0.3 eV on average, and was up to about 1 eV too narrow in ionic ones."}, "notes": ["In our tests on 16 gaps under 4 eV, HSE06 with the coupling was 0.2 eV narrower than measured on average, and it can be 1 eV narrower in an ionic crystal."], "caution": "The crystal's structure or ground state is in some doubt; see the notes after the results.", "structure": {"cell": {"a": 4.043, "b": 7.609, "c": 7.415, "beta": 114.36}, "sites": [["Mg", "2a", 0, 0.1234, 0], ["Cd", "2a", 0.3082, 0.4122, 0.5882], ["Se", "2a", 0.3244, 0.108, 0.7641], ["Se", "2a", 0.8997, 0.382, 0.2037]], "relaxed_in": "r²SCAN+rVV10", "starting_structure": "a calculated one from the Alexandria database"}, "values": {"band_gap_eV": 2.21, "gap_type": "direct", "valence_top_at": "Γ", "conduction_bottom_at": "Γ", "least_direct_gap_eV": 2.21, "band_gap_with_spin_orbit_eV": 2.12}, "ground_state": {"method": "r²SCAN+rVV10", "program": "dft", "energy_above_hull_meV_per_atom": 67, "band_gap_eV": 1.81, "magnetic_order": "none"}, "notes_on_the_results": {"notes": ["The gap with spin–orbit coupling is HSE06's, less the 0.09 eV that the coupling takes from the gap in r²SCAN on this structure.", "The remaining notes are on the crystal's structure and ground state.", "Another structure of this formula, one built by analogy in space group P-4m2, lies 53 meV per atom below the crystal."]}, "run_times": {"this_property": ["HSE06 single point with band energies (8 atoms, 54 k-points, bands at 3 k-points): 19 s on 16 vCPUs (AMD EPYC).", "r²SCAN single point, 2 runs (8 atoms): 12 s (54 k-points) and 27 s (200 k-points) on 4 vCPUs (AMD EPYC).", "r²SCAN single point with band energies, 3 runs (8 atoms, 54 k-points): from 11 s (bands at 5 k-points) to 30 s (bands at 102 k-points) on 4 vCPUs (AMD EPYC), summing to 52 s.", "r²SCAN+SOC single point with band energies (8 atoms, 54 k-points, with a search for the band edges over many further k-points): 30 s on 16 vCPUs (AMD EPYC).", "Together these used 19 vCPU-minutes.", "Of these, the runs added for a study of the band edges with spin–orbit coupling (methods run: r²SCAN, r²SCAN+SOC) used 14 vCPU-minutes.", "A calculation may also rest on runs that weren't added for it."]}}